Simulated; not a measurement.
{"formula": "KBi2CuS4", "space_group": "Cmc2_1", "property": "point defect", "of": {"defect": "N on S's site", "site": ["S", "4a", 0, 0.2671, 0.6431]}, "method": {"name": "DD-RSH-CAM supercell at one k-point, with the atoms held where r²SCAN left them after a search in PBEsol, and corrected for its size", "program": "VASP 6.6.1, with our DFT code for the band gap and the permittivities, our DFT code for the step to the valence-band top, and pydefect 0.10.1 for the correction", "known_error": "Four deep acceptors' levels were 0.4 to 1.2 eV deeper than measured. Any check of this hybrid's levels against measurement, here or in the notes, used r²SCAN's step from the supercell's highest filled level to the valence-band top. None was repeated with the hybrid's own step, which is used here. That step is calculated in our DFT code, and is taken to be the same in VASP."}, "notes": ["Only the nearest neighbours are listed, so longer bonds may be left out.", "The remaining notes are on the crystal's structure and ground state.", "The ground state's two gaps alone don't show whether spin–orbit coupling has inverted the bands.", "r²SCAN puts Cu's and Ag's filled d levels too high, so such a compound's gap is typically 0.6 to 1.1 eV too narrow, and can close.", "With spin–orbit coupling a gap in r²SCAN is usually too narrow, unless the bands are inverted, so it needn't be nearer the real one than the gap without."], "values": {"host_band_gap_eV": 1.63, "stable_charges": [0, -1], "further_charges_may_be_stable": true, "transition_levels": [{"charges": "0/-1", "above_valence_band_eV": 0.97, "below_conduction_band_eV": 0.67}]}, "structure": {"cell": {"a": 4.022, "b": 13.821, "c": 14.33}, "sites": [["K", "4a", 0, 0.1112, 0], ["Bi", "4a", 0, 0.3493, 0.2098], ["Bi", "4a", 0, 0.3817, 0.827], ["Cu", "4a", 0, 0.1486, 0.5262], ["S", "4a", 0, 0.0158, 0.78], ["S", "4a", 0, 0.2546, 0.373], ["S", "4a", 0, 0.2671, 0.6431], ["S", "4a", 0, 0.4289, 0.0065]], "relaxed_in": "r²SCAN", "starting_structure": "a measured one from the Crystallography Open Database"}, "ground_state": {"method": "r²SCAN", "program": "our DFT code", "energy_above_hull_meV_per_atom": 1, "magnetic_order": "none"}, "notes_on_the_results": {"notes": ["Charges from +1 to −1 were calculated, in a supercell of 80 atoms whose images lie 12.2 Å apart. There, at one mean-value k-point, away from Γ, VASP relaxed 13 defect structures with PBEsol, and then, with r²SCAN, the best at each charge that the defect held. A relaxation stops, often at its first step in the second functional, once it is predicted to gain under 4 meV more in the first or 8 meV in the second, and that gain is counted. One that runs out of steps may have up to 50 meV left. The size correction (after Kumagai and Oba) uses a static permittivity of 30 to over 200 by axis. Of three sites it is on the one that is lowest at a charge of −1, by 0.27 and 0.43 eV in PBEsol. Its other charges were started only there, and on another site its levels may differ. Of the four sites that S has, only three were calculated.", "VASP then ran DD-RSH-CAM on three of the defect's structures and on the perfect cell, with the atoms held. Those are the states that were stable in r²SCAN or might become so, and the hybrid hasn't tested any other charge. The valence-band top is the perfect cell's highest level, moved by DD-RSH-CAM's own step from its k-point to the true top, and the gap of 1.6 eV is DD-RSH-CAM's by our DFT code. These values leave out spin–orbit coupling, which narrows the ground state's gap by 0.58 eV. The step from the perfect cell's highest filled level to the valence-band top is 0.25 eV, by two DD-RSH-CAM runs in our DFT code on r²SCAN's structures: the perfect supercell at its one k-point, and the crystal's own cell on a k-mesh. Having only one k-point shifts that level, usually downwards through the exact exchange, and counting the step from it cancels that error. DD-RSH-CAM's share of exact exchange falls from 100% at short range to 10% at long range, which is the inverse of the crystal's electronic permittivity, and is half way between at 0.4 Å. In our tests DD-RSH-CAM gives Cu₂O its measured gap, but makes those of CuCl, CuBr and CuI 0.5 to 0.8 eV too wide.", "As the Fermi level rises through the gap, the defect's charge goes from 0 to −1. (0/−1) lies 0.97 eV above the valence-band top and 0.67 eV below the conduction-band bottom. No positive state was found to be stable in the gap (but no starting structure put a second hole into the first one's distortion).", "At a charge of −1, it has 3 Bi at 2.24 to 2.31 Å, where S had 1 Cu at 2.34 Å, 3 Bi at 2.75 to 3.08 Å and 2 K at 3.33 Å (of which 2 K are now 3.69 Å away and 1 Cu is now 3.04 Å away), and lies 0.6 Å off the site. At a charge of 0, with one unpaired electron and 84% of the atoms' spin on one Cu, it has 1 Cu at 2.01 Å and 3 Bi at 2.24 to 3.10 Å, where S had 1 Cu at 2.34 Å, 3 Bi at 2.75 to 3.08 Å and 2 K at 3.33 Å (of which 2 K are now 3.61 Å away), and lies 0.5 Å off the site."]}, "run_times": {"this_property": ["Our DFT code, r²SCAN DFPT permittivity and Born charges with their ground state (16 atoms, 80 k-points, 363-point k-mesh for the density and further k-points of its own for the field's response): 3.3 min on 16 vCPUs (Intel Xeon).", "Our DFT code, RPA@r²SCAN dielectric matrix at one q-point with its ground state (16 atoms, 3 k-points, 1,662 empty bands, 150 eV screening cutoff): 85 s on 16 vCPUs (AMD EPYC).", "Our DFT code, DD-RSH-CAM single point (16 atoms, 40 k-points): 2.6 min on 32 vCPUs (AMD EPYC).", "Our DFT code, r²SCAN single point (16 atoms, 24 k-points): 19 s on 4 vCPUs (AMD EPYC).", "Our DFT code, HSE06 single point (16 atoms, 40 k-points): 87 s on 32 vCPUs (AMD EPYC).", "Our DFT code, r²SCAN single point with band energies (16 atoms, 54 k-points, bands at 4 k-points): 24 s on 4 vCPUs (AMD EPYC).", "Our DFT code, r²SCAN DFPT Γ-point phonons, permittivity and Born charges with their ground state (16 atoms, 80 k-points, 363-point k-mesh for the density and further k-points of its own for the field's response): 12 s on one H100 GPU.", "Our DFT code, r²SCAN DFPT Γ-point phonons with their ground state (16 atoms, 240 k-points): 2.5 min on 16 vCPUs (AMD EPYC).", "pydefect, finite-size charge corrections, 21 runs: 2 to 4 s each on 4 vCPUs, summing to 51 s.", "Our DFT code, DD-RSH-CAM single point of the perfect supercell for the step to the valence-band top (80 atoms, 1 k-point): 56 s on 16 vCPUs (Intel Xeon).", "Our DFT code, DD-RSH-CAM single point with band edges for the step to the valence-band top (16 atoms, 56 k-points): 82 s on 16 vCPUs (Intel Xeon).", "Its runs, timed or not, include those on the perfect crystal, and the semilocal search for the defect's structures."]}}